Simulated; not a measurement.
{"formula": "ZrTi2Pd3", "space_group": "P4/mmm", "property": "altermagnetism and spin splitting", "method": {"name": "r²SCAN", "program": "dft", "known_error": "Its classing of a given order agreed with a second analysis for all 137 antiferromagnets in our tests, so it is as sure as the calculated order and structure."}, "notes": ["The remaining notes are on the crystal's structure and ground state.", "r²SCAN can give a metal moments that are too large, or that the real one lacks, and can choose the wrong order."], "values": {"is_altermagnet": false, "largest_spin_moment_within_a_sphere_μB": 0.65}, "structure": {"cell": {"a": 2.904, "c": 11.606}, "sites": [["Zr", "1a", 0, 0, 0], ["Ti", "2g", 0, 0, 0.3385], ["Pd", "1d", 0.5, 0.5, 0.5], ["Pd", "2h", 0.5, 0.5, 0.182]], "relaxed_in": "r²SCAN", "starting_structure": "a calculated one from the Alexandria database"}, "ground_state": {"method": "r²SCAN", "program": "dft", "energy_above_hull_meV_per_atom": 84, "magnetic_order": "antiferromagnetic"}, "notes_on_the_results": {"notes": ["In the calculated order, spins are parallel out to 2.90 Å, and opposed in all of the Ti–Ti pairs at 3.75 Å and in none at 4.11 Å. The real crystal's pattern can be another.", "It isn't an altermagnet, since an inversion takes one spin's atoms to the other's, which makes the two spins' bands the same at every k-point. None of the orders that were searched is one."]}}